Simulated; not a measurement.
{"formula": "ScAl2F9", "space_group": "P-3m1", "property": "electronic permittivity and Born charges", "method": {"name": "HSE06 perturbation theory, with the ions held, on the structure from r²SCAN", "program": "dft", "known_error": "In our tests of HSE06 on 19 crystals without moments, the electronic permittivity was typically 2% from the measured one, and at worst 35% too low."}, "notes": ["The indices and the reflectance, at normal incidence, hold well below the gap and above the vibrations, and the polarisability is by Clausius and Mossotti's relation. A single permittivity is a mean over directions, and the single index and the reflectance follow from the mean electronic permittivity. The principal indices are listed lowest first, and the birefringence is their spread.", "Tensors have x along a and y in the plane of a and b, and a Born tensor is that of the atom at its site's listed position, with a row for each direction of the field. An element's sites are numbered in the structure's order.", "The structure's stability wasn't tested in HSE06.", "The remaining notes are on the crystal's structure and ground state.", "The gap of a halide in r²SCAN is typically 25 to 35% too narrow, by our tests."], "values": {"electronic_permittivity": 1.91, "refractive_index": 1.38, "principal_refractive_indices": [1.379, 1.379, 1.384], "birefringence": 0.005, "reflectance_below_the_gap": 0.026, "electronic_polarisability_Å3_per_formula_unit": 8.69, "electronic_permittivity_tensor": [[1.9, 0, 0], [0, 1.9, 0], [0, 0, 1.91]], "born_charges_e": [{"site": "Sc", "mean": 3.53, "tensor": [[3.5, 0, 0], [0, 3.5, 0], [0, 0, 3.59]]}, {"site": "Al", "mean": 3.14, "tensor": [[3.13, 0, 0], [0, 3.13, 0], [0, 0, 3.17]]}, {"site": "F1", "mean": -1.03, "tensor": [[-0.71, 0, 0], [0, -1.34, -0.4], [0, -0.5, -1.05]]}, {"site": "F2", "mean": -1.12, "tensor": [[-1.33, 0.37, -0.57], [0.37, -0.9, 0.33], [-0.51, 0.3, -1.13]]}]}, "structure": {"cell": {"a": 5.269, "c": 6.531}, "sites": [["Sc", "1a", 0, 0, 0], ["Al", "2d", "1/3", "2/3", 0.3471], ["F", "3f", 0.5, 0, 0.5], ["F", "6i", 0.1749, 0.8251, 0.1843]], "relaxed_in": "r²SCAN", "starting_structure": "a calculated one, made by putting other elements into a structure from the Materials Project or the Crystallography Open Database and relaxing it with the learned potential PET-OMat"}, "ground_state": {"method": "r²SCAN", "program": "dft", "energy_above_hull_meV_per_atom": 15, "magnetic_order": "none"}, "run_times": {"this_property": ["HSE06 single point (12 atoms, 18 k-points): 6 s on 16 vCPUs (Intel Xeon).", "HSE06 DFPT permittivity and Born charges with their ground state (12 atoms, 18 k-points, further k-points of its own for the field's response): 21 s on 16 vCPUs (Intel Xeon).", "Together these used 7.2 vCPU-minutes."]}}